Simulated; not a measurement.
{"step": "CH2CH* → C2H2* + H*", "face": "tetragonal MoSi₂(110)", "about": "Part of a network of reactions for the thermal atomic layer deposition of MoSi2 on itself. The slab was cut from the crystal at rev-vdW-DF2's lattice (a = 3.215, c = 7.867 Å), and is 6.8 Å thick, with its lowest 50% of atoms held and Mo and Si outermost. In rev-vdW-DF2 its surface energy is 8% above that of the lowest face that was tried, (112), at chemical potentials midway between those of the film's equilibria with its two neighbouring solids. In rev-vdW-DF2's tests of this slab with Cl, CO and an adatom, a finer k-mesh than the energies' moved an energy of adsorption by up to 0.005 eV (0.2%), a wider cell (where the site was the same) by 0.007 eV (0.3%), and more held layers by 0.04 eV (2.1%), where the percentages are of those energies' mean size. The film is taken to be this form of the crystal, though it may grow in another, or be amorphous.", "method": "Plane-wave PAW DFT in our DFT code. rev-vdW-DF2 made the structures and vibrations, from starts that learned potentials proposed, and r²SCAN+rVV10, optB88-vdW and RPBE are single points on those structures. optB88-vdW is close kin to rev-vdW-DF2, so their agreement shows little, and RPBE has no dispersion, so it binds large fragments too weakly. A star marks what is adsorbed. Each fragment is alone in its cell on a clean face, where a film that grows is crowded and rough. Energies are electronic, with no zero-point energy unless they say so. The slab is Mo28Si56, with its lowest 42 atoms held, in a cell of 1.25 nm² by 22.5 Å, with a dipole correction. Its k-mesh is 2×2 shifted for structures and 3×3 for energies, which are extrapolated from a Gaussian smearing of 0.2 eV. Each energy had a search for lower electronic states. rev-vdW-DF2's also tested for a magnet, and the other methods have spin only where it found one. Wavenumbers are with the slab held still, so by the reduced mass the stretch of a bond to one of its atoms is too low, by up to about half where that atom is much the lighter. Reactants and products are each at their lowest found, and apart, from runs that aren't among those timed here. Atoms count as bonded within 1.22 times the sum of their covalent radii plus 0.1 Å, and hollows of different stacking aren't told apart.", "search": "The learned potential PET-MAD began 18 scans and 40 guesses with the bonds half made, and refined the lowest, which it also tried at 24 other places. Another learned potential climbed from 32 copies of the lowest tops. DFT tried 2 of the lowest paths, and a lower one may exist. Moves between sites and conformers are taken to be faster than the step. One calculator jumped between all these structures, which is the likely cause of any warning on its trajectory's energy.", "known_errors": ["Against 15 barriers of small molecules on Ru, Rh, Ir and NiAl, derived from measurements (three are those of functionals that match molecular beams, one of them RPBE), the mean absolute error was 0.41 eV (46% of the mean size) in rev-vdW-DF2, 0.50 (55%) in r²SCAN+rVV10, 0.35 (39%) in optB88-vdW and 0.16 (18%) in RPBE. On average rev-vdW-DF2 put the 7 from the gas 0.56 eV (77%) too low, the 5 splittings on the surface 0.29 eV (31%) too low and the 3 recombinations 0.28 eV (22%) too high. In rev-vdW-DF2, 29 differences between them of over 0.2 eV (0.87 on average) were 58% off, and 86% had the right sign. So rev-vdW-DF2 missed our pass mark (0.2 eV and 25%, with differences under 50% off and 85% right in sign). RPBE met it. Trends between faces are barely tested. No measured case had a halogen, a precursor or a large ligand, or was on Mo or a silicide.", "A random 162 steps were searched again on PET-MAD alone, about three times as hard and from another seed. In rev-vdW-DF2 its top was over 0.1 eV lower (about 14% of a typical barrier) in 24, and that much higher in 11. Only 10 of the lower ones were converged saddles that lead to the products, and those were at most 0.5 eV lower.", "As a test of the program alone, VASP made r²SCAN+rVV10 single points on the same structures for 1099 steps of smaller fragments without spin. Its barriers differed from our DFT code's by a mean 0.004 eV (0.6% of their mean size), and by at most 0.03."], "outcome": "The top is a saddle that was converged on DFT's forces, with a negative curvature along its mode. DFT relaxations from its two sides gave the structures before and after it. Those could stop at 0.05 eV/Å, so either may be a shelf and no true minimum.", "top_above_the_reactants_eV": {"rev-vdW-DF2": 0.29, "r²SCAN+rVV10": 0.23, "optB88-vdW": 0.37, "RPBE": 0.41, "range": "0.18 eV, 55% of their mean size (0.14 eV without RPBE)"}, "reaction_energy_eV": {"rev-vdW-DF2": -0.4, "r²SCAN+rVV10": -0.46, "optB88-vdW": -0.38, "RPBE": -0.26, "range": "0.20 eV, 53% of their mean size (0.08 eV without RPBE)", "signs": "agree"}, "rates": {"about": "By transition-state theory, at kT/h over the highest in free energy of the top and the two sides, with no tunnelling, diffusion or count of equivalent paths. Where two fragments meet, a constant is per site, and is to be multiplied by both coverages. The adsorbate's atoms vibrate harmonically on a rigid slab, with imaginary modes and those under 50 cm⁻¹ raised to that, which understates the entropy of what is loosely bound.", "°C": [200, 300, 400], "forward": {"rev-vdW-DF2_zero_point_change_to_the_top_eV": -0.13, "rev-vdW-DF2_prefactor_over_the_top_at_300_°C_per_s": "3.9e+12", "log10_rate_constant_per_s": {"rev-vdW-DF2": [10.9, 11.2, 11.5], "r²SCAN+rVV10": [11.5, 11.7, 11.9], "optB88-vdW": [10.1, 10.5, 10.9], "RPBE": [9.6, 10.2, 10.6], "range": [1.9, 1.5, 1.3], "range_without_RPBE": [1.4, 1.2, 1.0]}}, "backward": {"rev-vdW-DF2_zero_point_change_to_the_top_eV": 0.01, "rev-vdW-DF2_prefactor_over_the_top_at_300_°C_per_s": "3.9e+12", "log10_rate_constant_per_s": {"rev-vdW-DF2": [5.1, 6.4, 7.3], "r²SCAN+rVV10": [5.1, 6.4, 7.3], "optB88-vdW": [4.5, 5.9, 6.9], "RPBE": [5.3, 6.6, 7.5], "range": [0.8, 0.7, 0.6], "range_without_RPBE": [0.6, 0.5, 0.4]}}}, "in_rev-vdW-DF2": {"apart": {"CH2CH*": "C to 1 Mo and 1 Si; C to 1 Mo", "C2H2*": "C to 1 Mo and 1 Si (×2)", "H*": "H to 1 Mo"}, "along_the_path": {"before": {"eV_against_the_top_on_the_structures_mesh": -0.12, "parting_C3–H5_Å": 1.2, "bonded": "C to 1 Mo and 1 Si (×2); H to 1 Mo"}, "top": {"eV_against_the_top_on_the_structures_mesh": 0.0, "parting_C3–H5_Å": 1.57, "bonded": "C to 1 Mo and 1 Si (×2); H to 1 Mo"}, "after": {"eV_against_the_top_on_the_structures_mesh": -0.55, "parting_C3–H5_Å": 2.74, "bonded": "C to 1 Mo and 1 Si (×2); H to 1 Mo and 1 Si"}}, "at_the_top": {"bonds_to_the_slab_Å": {"C1–Si(s)": [1.86], "C1–Mo(s)": [2.3], "C3–Si(s)": [1.92], "C3–Mo(s)": [2.33], "H5–Mo(s)": [1.78]}, "own_bonds_Å": {"C1–H2": 1.1, "C1–C3": 1.42, "C3–H4": 1.1}, "bader_charge_e": -1.66, "bader_charges_e": {"C1": -0.87, "H2": 0.04, "C3": -0.74, "H4": 0.06, "H5": -0.16}, "work_function_eV": {"clean": 4.45, "with_it": 4.24}, "d_band_centre_of_the_bonded_atoms_when_clean_eV": -0.11, "largest_move_of_a_slab_atom_Å": 0.23, "wavenumbers_cm-1": "724i 303 337 415 514 566 641 762 944 1009 1156 1224 1669 2994 3020", "structure_Å": "C1 0.00 0.00 1.53; H2 0.70 0.21 2.35; C3 -1.40 0.24 1.64; H4 -1.91 0.41 2.60; H5 -1.57 1.79 1.45; Si(s) 0.45 -1.07 0.07; Mo(s) -0.52 1.65 0.02; Si(s) -2.32 -0.50 0.13"}}, "run_times": ["a search for a fragment's poses with the learned potential PET-MAD (89 atoms): 202 s on 16 vCPUs (AMD EPYC).", "a search for a step's saddles with the learned potential PET-MAD (89 atoms): 1,308 s on 16 vCPUs (Intel Xeon).", "rev-vdW-DF2 search for a saddle and its ends in our DFT code, with the learned potential PET-MAD choosing the steps (89 atoms): 399 s on 16 vCPUs (AMD EPYC).", "rev-vdW-DF2 relaxation of a slab in our DFT code (84 atoms): 23 s on 16 vCPUs (AMD EPYC).", "rev-vdW-DF2 single point on a slab in our DFT code, with a search for lower electronic states, 3 runs (84 to 89 atoms): 35 to 379 s each on 16 vCPUs (AMD EPYC, Intel Xeon).", "r²SCAN+rVV10 single point on a slab in our DFT code, with a search for lower electronic states, 2 runs (84 to 89 atoms): 86 to 251 s each on 16 vCPUs (AMD EPYC, Intel Xeon).", "optB88-vdW single point on a slab in our DFT code, with a search for lower electronic states, 2 runs (84 to 89 atoms): 34 to 63 s each on 16 vCPUs (AMD EPYC, Intel Xeon).", "RPBE single point on a slab in our DFT code, with a search for lower electronic states, 2 runs (84 to 89 atoms): 29 to 101 s each on 16 vCPUs (AMD EPYC, Intel Xeon).", "searches for saddles and their ends with a learned potential, and not DFT (89 atoms): 15 s on one shared H100.", "rev-vdW-DF2 force constants of an adsorbate by finite differences in our DFT code (89 atoms): 400 s on 16 vCPUs (AMD EPYC)."]}